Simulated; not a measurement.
{"formula": "AlSiP", "space_group": "P3m1", "property": "Seebeck coefficient against doping and temperature", "of": {"carriers": "electrons"}, "method": {"name": "Boltzmann equation at a constant relaxation time, on r²SCAN's bands with spin–orbit coupling", "program": "The DFT code and BoltzTraP2 26.3.1", "known_error": "In our only tests with gaps over 1 eV in r²SCAN, on three oxides and TiCoSb, whose gaps reach 2.2 eV, it fell short of all 14 measured coefficients, typically by a third. Our checks add no k-points between the lines that a note describes, so a value can occasionally be off by several times what they show, above all where many bands cross near an edge, as in a supercell."}, "notes": ["Each mass is that of one parabolic band with as many electrons and the same conductivity or Seebeck coefficient.", "The values without an axis are for grains of all orientations side by side.", "While one sign of carrier conducts, the coefficient depends on how the relaxation time changes with energy, and not on its length. The second set of values has scattering in proportion to the density of states, which in doped crystals missed measurements by more, nearly always falling short, and sometimes had the wrong sign.", "Doping only moves the Fermi level in the static crystal's bands, which is crude at 10²¹ per cm³. Phonon drag and polarons are left out, and whether the crystal can be so doped or so heated isn't calculated.", "The remaining notes are on the crystal's structure and ground state.", "The gap in r²SCAN is typically 20 to 30% too narrow, by our tests."], "caution": "Some of these results are doubtful; see the notes after them.", "values": {"net_doping_per_cm3": [1e+18, 1e+19, 1e+20, 1e+21], "seebeck_coefficient_microvolt_per_K": {"300 K": [-497, -301, -126, -40], "600 K": [-592, -394, -207, -79], "900 K": [-651, -456, -264, -113]}, "seebeck_coefficient_with_scattering_by_density_of_states_microvolt_per_K": {"300 K": [-450, -255, -88, -14], "600 K": [-536, -339, -153, -37], "900 K": [-588, -392, -202, -63]}, "seebeck_coefficient_by_axis_microvolt_per_K": {"a": {"300 K": [-497, -302, -127, -44], "600 K": [-595, -397, -210, -85], "900 K": [-656, -462, -270, -120]}, "c": {"300 K": [-495, -300, -124, -33], "600 K": [-587, -389, -200, -66], "900 K": [-642, -445, -252, -98]}}, "conductivity_over_relaxation_time_1e18_per_ohm_m_s": {"300 K": [0.078, 0.78, 7.4, 62], "600 K": [0.073, 0.72, 7.0, 61], "900 K": [0.068, 0.68, 6.7, 61]}, "conductivity_over_relaxation_time_by_axis_1e18_per_ohm_m_s": {"a": {"300 K": [0.075, 0.75, 7.2, 63], "600 K": [0.071, 0.71, 6.9, 64], "900 K": [0.068, 0.68, 6.7, 64]}, "c": {"300 K": [0.084, 0.84, 7.9, 58], "600 K": [0.076, 0.76, 7.3, 56], "900 K": [0.069, 0.69, 6.7, 54]}}, "undoped_seebeck_coefficient_microvolt_per_K": {"600 K": -279, "900 K": -202}, "undoped_seebeck_coefficient_with_scattering_by_density_of_states_microvolt_per_K": {"600 K": -415, "900 K": -293}, "undoped_seebeck_coefficient_by_axis_microvolt_per_K": {"a": {"600 K": -55, "900 K": -71}, "c": {"600 K": -993, "900 K": -600}}, "undoped_conductivity_over_relaxation_time_1e18_per_ohm_m_s": {"600 K": 4.5e-05, "900 K": 0.0052}, "undoped_conductivity_over_relaxation_time_by_axis_1e18_per_ohm_m_s": {"a": {"600 K": 5.2e-05, "900 K": 0.0059}, "c": {"600 K": 3.3e-05, "900 K": 0.0038}}, "undoped_carriers_of_each_sign_per_cm3": {"600 K": 390000000000000.0, "900 K": 4.7e+16}, "fermi_level_above_the_conduction_band_bottom_eV": {"300 K": [-0.08, -0.02, 0.06, 0.3], "600 K": [-0.23, -0.11, 0.03, 0.29], "900 K": [-0.39, -0.21, -0.02, 0.27]}, "conductivity_mass_in_electron_masses": {"300 K": [0.36, 0.36, 0.38, 0.46], "600 K": [0.39, 0.39, 0.4, 0.46], "900 K": [0.41, 0.41, 0.42, 0.47]}, "seebeck_mass_in_electron_masses": {"300 K": [1.0, 1.0, 1.0, 1.4], "600 K": [1.1, 1.1, 1.1, 1.4], "900 K": [1.2, 1.2, 1.2, 1.4]}, "highest_power_factor_over_relaxation_time_1e10_W_per_m_K2_s": {"300 K": 12, "600 K": 38, "900 K": 78}, "doping_at_that_power_factor_per_cm3": {"300 K": 8e+19, "600 K": 1e+21, "900 K": 1e+21}, "seebeck_coefficient_at_that_power_factor_microvolt_per_K": {"300 K": -139, "600 K": -79, "900 K": -113}, "with_a_coefficient_of_at_least_100_microvolt_per_K": {"highest_power_factor_over_relaxation_time_1e10_W_per_m_K2_s": {"600 K": 37}, "doping_at_that_power_factor_per_cm3": {"600 K": 6e+20}, "seebeck_coefficient_at_that_power_factor_microvolt_per_K": {"600 K": -101}}, "gap_of_these_bands_eV": 1.27}, "structure": {"cell": {"a": 3.865, "c": 9.527}, "sites": [["Al", "1a", 0, 0, 0], ["Al", "1b", "1/3", "2/3", 0.3331], ["Si", "1a", 0, 0, 0.7401], ["Si", "1c", "2/3", "1/3", 0.6586], ["P", "1b", "1/3", "2/3", 0.0863], ["P", "1c", "2/3", "1/3", 0.4181]], "relaxed_in": "r²SCAN", "starting_structure": "a calculated one from the Alexandria database"}, "ground_state": {"method": "r²SCAN", "program": "dft", "energy_above_hull_meV_per_atom": 58, "magnetic_order": "none"}, "notes_on_the_results": {"notes": ["The bands have a gap of 1.27 eV, against a gap of 1.29 eV without spin–orbit coupling.", "Within 0.3 eV of their bottom, the conduction bands have minima at M (3 valleys). Valleys with a barrier of under 15 meV between them count as one. Where two bands cross, the interpolation can make the crossing look like a valley.", "The sums count the calculated bands' states within 1.2 eV of the band edges, with BoltzTraP2's limit on the Fermi function's argument (fd._FD_XMAX) set to 60. For the second set, our script finds the mean squared velocity at each energy in bins of 0.005 meV, on up to eight randomly shifted k-meshes.", "BoltzTraP2 interpolated the bands from 804 k-points that symmetry leaves distinct, and misses further points near the edges by about 1 meV. The crystal's lattice planes lie up to 9.5 Å apart, so each k-point near a band edge was put on a line of 16 across the zone, at right angles to those planes. As a check, the sums were repeated with lines of half as many, and with a Fourier series that is smoother from one line to the next, each time with other random shifts. That changes the given tables of Seebeck coefficients and conductivities by 1% or less, with a coefficient's size taken as at least 86 μV/K and at most 500.", "The undoped values hang on the gap, and the coefficient above all on the assumption that electrons and holes have the same relaxation time. At 600 and 900 K they hold only for a perfect crystal, since a real one's defects can outnumber so few carriers. At 300 K so few carriers cross the gap that they aren't given.", "The highest power factor is sought among the dopings of 10¹⁷ to 10²¹ per cm³ that give the coefficient the carriers' own sign, and leave the Fermi level within 0.5 eV of the gap. At 600 and 900 K it is still rising at one of those limits. At 600 K its coefficient is under 100 μV/K in size, so the carriers' own conduction of heat would leave a poor thermoelectric."]}, "run_times": {"this_property": ["r²SCAN+SOC single point with band energies, 3 runs (6 atoms, 72 k-points): from 8 s (bands at 50 k-points) to 13 s (bands at 179 k-points) on 16 vCPUs (AMD EPYC), summing to 29 s.", "r²SCAN+SOC single point with band energies, 2 runs (6 atoms, 72 k-points): 40 s (bands at 229 k-points) and 2.0 min (bands at 228 k-points) on 4 vCPUs (Intel Xeon).", "BoltzTraP2, band interpolation and Boltzmann transport, 3 runs (6 atoms, 16 bands): from 29 s to 38 s (both of those: 804 irreducible k-points) on 4 vCPUs (AMD EPYC), summing to 98 s.", "BoltzTraP2, band interpolation and search for valleys (6 atoms, 16 bands, 353 irreducible k-points): 5 s on 4 vCPUs (AMD EPYC).", "Together these used 25 vCPU-minutes."]}}